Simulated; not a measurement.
{"material": "rutile TiO₂ with 1 La for Ti and 1 Cl for O in 16 formula units, in the lowest arrangement found, stress-free", "wanted": "its energy against competing phases", "series": ["rutile TiO₂ with 1 M for Ti and 1 Cl for O in 16 formula units, in the lowest arrangement found, stress-free: M changes", "rutile TiO₂ with 1 La for Ti in 16 formula units, made neutral, in the lowest arrangement found, stress-free: what makes it neutral changes", "rutile TiO₂ with n times 1 La for Ti and 1 Cl for O, in the lowest arrangement found, stress-free: the share changes"], "method": "Plane-wave PAW DFT in VASP 6.6.1 (a patched build, r10 and r13), at 0 K and without spin, in a neutral periodic cell, Ti₁₅LaO₃₁Cl. It has a cutoff of 600 eV, mostly the GW potentials, a correction for Pulay stress, and 8 k-points, moved a quarter of a step off Γ. The learned potential PET-MAD relaxed all 8 distinct arrangements of the added and missing atoms. It then searched for distortions from 178 shaken starts, and PBEsol relaxed its lowest 2 minima and went on from the lowest. The arrangements had two searches, of which the second and longer favoured symmetric ones, and replaced the first only if PBEsol put it 3 meV per formula unit lower. Each functional relaxed the atoms and the lattice itself, and went on downhill wherever a vibration at Γ was unstable, alone or with a strain, whose stiffness was taken from the learned potential. So only distortions with this cell's period were tried. Each other phase has its own search and relaxations, in a cell and on a k-mesh of its own. The α-PbO₂-type cell had no test of its vibrations in DFT. PBEsol had put 4 other forms of the anatase cell, with up to 4.4% less volume, within 4 meV per formula unit of its own, so r²SCAN+rVV10 and the LDA then relaxed them too. Since the functionals then had different forms of the anatase cell, PBEsol relaxed another functional's form too. That gave no minimum of this phase over 0.5 meV per formula unit below the one that each functional already had, which may be such a form itself. Each functional's values are for the lowest minimum of this phase that it reached, to within 0.5 meV per formula unit, and any force constants that it takes from PBEsol are for PBEsol's own relaxation of that form or of its start. HSE06's energies are for the r²SCAN+rVV10 structures, as PBEsol's on a fine k-mesh plus the hybrid's change from it on a coarse one. For the anatase cell it has the lower of two: on the form that r²SCAN+rVV10 kept, and on that functional's relaxation of the one that PBEsol had chosen.", "definitions": "A formula unit is that of the undoped host, TiO₂, with its share of any added or missing atoms. Energies have no zero-point or thermal part, and no surfaces. A cell's framework is the bonds of the cations on Ti's sites, up to 1.3 times each one's mean length. The cell counts as its phase while it keeps most of the ideal framework's bonds, gains few others, and keeps roughly its shape, so it may be tilted, distorted, or rebuilt around a dopant. Coordinations are Hoppe's effective ones.", "known_errors": ["Against measurements, where the first method is judged by marks that were set beforehand.", "The enthalpy from undoped rutile to anatase, brookite and α-PbO₂-type TiO₂, in r²SCAN+rVV10, PBEsol, the LDA and HSE06: 3 changes are off by 169%, 287%, 240% and 305% of their mean size (mark 50%); the sign is right in 0, 0, 0 and 0 of 3 (mark 100%). That misses.", "Every method here puts undoped anatase, brookite and α-PbO₂-type TiO₂ below rutile, though all three are measured to lie above it.", "In four cases, finer k-meshes moved these energies by up to 1.5 meV per formula unit (6% of that difference), and HSE06's by up to 4 meV (1% of that one).", "A doped cell is one arrangement, and not an average over them. So the arrangement, and the cell's shape, can decide the sign of a change, and of a trend with the share.", "The learned potential slightly favours polar forms. Of the first 135 cells that were searched again from another seed, two ended lower, by 1 and 4 meV per formula unit. "], "doubts": ["Some of these results are doubtful; see the notes after them."], "the anatase phase's energy over the rutile one's, in meV per formula unit": {"r²SCAN+rVV10": 38.8, "PBEsol": -15.1, "LDA": 6.5, "HSE06": -55.3, "methods_agree_on_the_sign": "no"}, "the α-PbO₂-type phase's energy over the rutile one's, in meV per formula unit": {"r²SCAN+rVV10": -43.2, "PBEsol": -30.7, "LDA": -47.2, "HSE06": -15.4, "methods_agree_on_the_sign": "yes"}, "changes": {"from": "rutile TiO₂, stress-free", "the anatase phase's energy over the rutile one's, in meV per formula unit": {"r²SCAN+rVV10": 43.1, "PBEsol": 47.7, "LDA": 41.1, "HSE06": 36.0, "methods_agree_on_the_sign": "yes"}, "the α-PbO₂-type phase's energy over the rutile one's, in meV per formula unit": {"r²SCAN+rVV10": -16.6, "PBEsol": -8.3, "LDA": -18.7, "HSE06": -9.2, "methods_agree_on_the_sign": "yes"}}, "each_phase_in_r²SCAN+rVV10": {"rutile": {"space_group": "Cm", "a_b_c_A": [4.714, 4.714, 3.019], "volume_per_formula_unit_A3": 33.46, "mean_bond_A_and_coordination": {"Ti": [1.931, 5.2], "La": [2.327, 5.8]}, "framework's_bonds": {"ideal": 96, "lost": 4, "new": 0}, "largest_shift_from_an_ideal_site_A": 0.56, "HSE06_gap_eV": 3.7}, "anatase": {"space_group": "Pm", "a_b_c_A": [3.871, 3.746, 9.914], "volume_per_formula_unit_A3": 35.94, "mean_bond_A_and_coordination": {"Ti": [1.942, 5.6], "La": [2.321, 5.3]}, "framework's_bonds": {"ideal": 96, "lost": 1, "new": 0}, "largest_shift_from_an_ideal_site_A": 0.86, "HSE06_gap_eV": 3.51}, "α-PbO₂-type": {"space_group": "P1", "a_b_c_A": [4.688, 5.521, 5.028], "volume_per_formula_unit_A3": 32.49, "mean_bond_A_and_coordination": {"Ti": [1.926, 5.1], "La": [2.416, 6.8]}, "framework's_bonds": {"ideal": 96, "lost": 2, "new": 3}, "largest_shift_from_an_ideal_site_A": 0.98, "HSE06_gap_eV": 3.94}}, "notes_on_the_results": {"doubts": ["The anatase cell ends in another form in PBEsol than in r²SCAN+rVV10 and the LDA, so their values are for different structures, in which some distances differ by about 2.9 Å or more, even at one volume.", "The α-PbO₂-type cell is partly rebuilt, since its framework has 3 bonds that the ideal phase lacks.", "HSE06's energy for the anatase cell isn't for the form that r²SCAN+rVV10 kept, but for another of that functional's relaxed forms, which HSE06 puts 24 meV per formula unit lower."]}, "run_times": ["a search with the learned potential PET-MAD, 3 runs (48 atoms): 215 to 281 s each on 16 vCPUs (Intel Xeon).", "a search with the learned potential PET-MAD, 3 runs (48 atoms): 297 to 482 s each on 32 vCPUs (AMD EPYC, Intel Xeon).", "PBEsol relaxation in VASP, 17 runs (48 atoms): 85 to 1,322 s each on 32 vCPUs (AMD EPYC, Intel Xeon).", "PBEsol forces on displaced atoms in VASP, 47 runs (48 atoms): 1,197 to 3,633 s each on 32 vCPUs (AMD EPYC, Intel Xeon).", "r²SCAN+rVV10 relaxation in VASP, 20 runs (48 atoms): 509 to 2,190 s each on 32 vCPUs (AMD EPYC, Intel Xeon).", "PBEsol permittivity and Born charges by perturbation theory in VASP, 5 runs (48 atoms): 1,551 to 6,616 s each on 32 vCPUs (AMD EPYC, Intel Xeon).", "r²SCAN+rVV10 forces on displaced atoms in VASP, 26 runs (48 atoms): 892 to 2,756 s each on 32 vCPUs (AMD EPYC, Intel Xeon).", "LDA relaxation in VASP, 11 runs (48 atoms): 198 to 1,273 s each on 32 vCPUs (AMD EPYC, Intel Xeon).", "LDA forces on displaced atoms in VASP, 24 runs (48 atoms): 259 to 2,308 s each on 32 vCPUs (AMD EPYC, Intel Xeon).", "r²SCAN+rVV10 relaxation under constant forces in VASP, 5 runs (48 atoms): 1,665 to 6,144 s each on 32 vCPUs (AMD EPYC, Intel Xeon).", "r²SCAN+rVV10 levels on a fine mesh in VASP (48 atoms): 1,374 s on 32 vCPUs (AMD EPYC).", "PBEsol relaxation under constant forces in VASP, 4 runs (48 atoms): 334 to 1,344 s each on 32 vCPUs (AMD EPYC, Intel Xeon).", "PBEsol levels on a fine mesh in VASP, 5 runs (48 atoms): 723 to 1,346 s each on 32 vCPUs (AMD EPYC, Intel Xeon).", "LDA permittivity and Born charges by perturbation theory in VASP (48 atoms): 6,099 s on 32 vCPUs (AMD EPYC).", "LDA relaxation under constant forces in VASP, 2 runs (48 atoms): 759 to 1,296 s each on 32 vCPUs (AMD EPYC).", "LDA levels on a fine mesh in VASP (48 atoms): 1,324 s on 32 vCPUs (AMD EPYC).", "HSE06 single point in VASP, 4 runs (48 atoms): 1,396 to 2,260 s each on 32 vCPUs (AMD EPYC, Intel Xeon).", "dielectric-dependent hybrid single point in VASP (48 atoms): 1,887 s on 32 vCPUs (AMD EPYC)."]}